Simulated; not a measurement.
{"formula": "YZrAu4Zn2", "space_group": "P4/mmm", "property": "plasma frequency and Fermi velocity", "method": {"name": "r²SCAN", "program": "The DFT code and BoltzTraP2 26.3.1", "known_error": "In our tests on 28 metals, its plasma frequencies missed the measured ones by 13% in the median and were mostly too high, most of all in the magnets Fe and FeSn, at 1.7 and 2.6 times the measured."}, "notes": ["BoltzTraP2 interpolated the bands from 354 irreducible k-points. The sums over the Fermi surface are at 300 K, without spin–orbit coupling. The plasma frequency is Drude's, unscreened. All electrons are taken to have one mean free path λ, which isn't calculated. Correlations that make electrons heavier are left out."], "values": {"plasma_frequency_eV": 5.53, "rms_fermi_velocity_1e5_m_per_s": 6.65, "resistivity_times_mean_free_path_1e-16_ohm_m2": 11.6, "lowest_plasma_frequency_eV": 5.49, "highest_plasma_frequency_eV": 5.61, "resistivity_times_mean_free_path_along_best_axis_1e-16_ohm_m2": 11.4, "resistivity_times_mean_free_path_along_worst_axis_1e-16_ohm_m2": 11.7}, "structure": {"cell": {"a": 4.73, "c": 6.652}, "sites": [["Y", "1a", 0, 0, 0], ["Zr", "1d", 0.5, 0.5, 0.5], ["Au", "4i", 0, 0.5, 0.2652], ["Zn", "1b", 0, 0, 0.5], ["Zn", "1c", 0.5, 0.5, 0]], "relaxed_in": "r²SCAN", "starting_structure": "a calculated one from the Open Quantum Materials Database"}, "ground_state": {"method": "r²SCAN", "program": "dft", "energy_above_hull_meV_per_atom": 40, "magnetic_order": "none"}, "notes_on_the_results": {"notes": ["The plasma frequency is 5.49 eV in the ab plane and 5.61 along c, with a root mean square of 5.53. On their own k-mesh, these sums have 0.49 states per eV and atom at the Fermi level.", "The resistivity times λ is 11.7 × 10⁻¹⁶ Ω m² in the ab plane and 11.4 along c, with a harmonic mean of 11.6."]}, "run_times": {"this_property": ["r²SCAN single point with band energies, 2 runs (8 atoms, 294 k-points): 14 s (bands at 60 k-points) and 18 s (bands at 144 k-points) on 4 vCPUs (AMD EPYC).", "r²SCAN single point with band energies, 3 runs (8 atoms, 294 k-points): from 12 s (bands at 354 k-points) to 16 s (bands at 320 k-points) on 16 vCPUs (AMD EPYC), summing to 42 s.", "BoltzTraP2, band interpolation and Boltzmann transport, 3 runs (8 atoms, 6 bands): from 11 s (144 irreducible k-points) to 14 s (354 irreducible k-points) on 4 vCPUs (AMD EPYC), summing to 38 s.", "Together these used 16 vCPU-minutes."]}}